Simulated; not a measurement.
{"formula": "Ti3SnO8", "space_group": "Immm", "property": "point defect", "of": {"defect": "O vacancy", "site": ["O", "4i", 0, 0, 0.3072]}, "method": {"name": "DD-RSH-CAM supercell at one k-point, with the atoms held where r²SCAN left them after a search in PBEsol, and corrected for its size", "program": "Our DFT code for the hybrid's energies, with VASP 6.6.1 for the search and the defect's orbitals, our DFT code for the band gap and the permittivities, and pydefect 0.10.1 for the correction", "known_error": "Seven anion vacancies' levels were 0.2 eV from measured ones on average. Those checks against measurement, and any on this hybrid's levels in the notes, took its energies from VASP, and weren't repeated with our DFT code's, which are used here."}, "notes": ["The remaining notes are on the crystal's structure and ground state.", "Another structure of this formula, one from Alexandria in space group P2, lies 14 meV per atom below the crystal.", "The gap in r²SCAN is typically 20 to 30% too narrow, by our tests."], "caution": "Some of these results are doubtful; see the notes after them.", "structure": {"cell": {"a": 6.032, "b": 6.565, "c": 6.568}, "sites": [["Ti", "2a", 0, 0, 0], ["Ti", "4f", 0.2513, 0.5, 0], ["Sn", "2b", 0, 0.5, 0.5], ["O", "4i", 0, 0, 0.3072], ["O", "4j", 0.5, 0, 0.3105], ["O", "8n", 0.2384, 0.1997, 0]], "relaxed_in": "r²SCAN", "starting_structure": "an ordered model of a disordered alloy, made by putting other elements into a structure from the Materials Project or the Crystallography Open Database and relaxing it with the learned potential PET-OMat"}, "values": {"host_band_gap_eV": 4.21, "stable_charges": [2, 1, 0], "further_charges_may_be_stable": true, "transition_levels": [{"charges": "+2/+1", "above_valence_band_eV": 3.69, "below_conduction_band_eV": 0.52}, {"charges": "+1/0", "above_valence_band_eV": null, "below_conduction_band_eV": null}]}, "ground_state": {"method": "r²SCAN", "program": "our DFT code", "energy_above_hull_meV_per_atom": 37, "magnetic_order": "none"}, "notes_on_the_results": {"notes": ["By its imaginary polar vibration the perfect crystal would distort at 0 K, and these numbers are for the undistorted form.", "Charges from +2 to 0 were calculated, in a supercell of 96 atoms whose images lie 11.1 Å apart. There, at one mean-value k-point, away from Γ, VASP relaxed seven defect structures with PBEsol, and then, with r²SCAN, the best at each charge that the defect held. A relaxation stops, often at its first step in the second functional, once it is predicted to gain under 4 meV more in the first or 8 meV in the second, and that gain is counted. One that runs out of steps may have up to 50 meV left. The size correction (after Kumagai and Oba) uses a static permittivity taken as 162 to over 200 by axis. In our DFT code's perturbation theory with r²SCAN a polar vibration is imaginary, at 58i cm⁻¹, so the crystal has no static permittivity of its own, and that vibration is taken as real and very soft. Of three sites it is on the one that is lowest at a charge of +2, by 0.31 and 0.68 eV in PBEsol. Its other charges were started only there, and on another site its levels may differ.", "VASP then ran DD-RSH-CAM on two of the defect's structures and on the perfect cell, with the atoms held. Those are the states that were stable in r²SCAN or might become so, and the hybrid hasn't tested any other charge. The valence-band top is the perfect cell's highest level, moved by r²SCAN's step from its k-point to the true top, and the gap of 4.2 eV is DD-RSH-CAM's by our DFT code. These values leave out spin–orbit coupling, which hardly changes the ground state's gap. DD-RSH-CAM's share of exact exchange falls from 100% at short range to 16% at long range, which is the inverse of the crystal's electronic permittivity, and is half way between at 0.3 Å. Where a band edge is made of d levels whose shell isn't full, DD-RSH-CAM's gap can be far too wide: by 1 to 3 eV in the monoxides from MnO to NiO (Liu et al., 2020, J. Phys.: Condens. Matter 32, 015502). In our tests it is 0.7 eV too wide in TiO₂, whose shell is empty, and in LiCoO₂, whose cobalt has no moment, it is 6.5 eV where HSE06 gives 4.2. Our DFT code then ran each of VASP's DD-RSH-CAM supercells again, with its own PAW files, starting from VASP's spins, and sought no other spin. The hybrid's energies and forces, the potentials for its size corrections and the perfect cell's levels are all our DFT code's. VASP's runs give only the shapes and heights of the defect's orbitals, which decide whether a state counts, and the atoms' shares of the spin.", "As the Fermi level rises through the gap, the defect's charge goes from +2 to +1, then 0. (+2/+1) lies 3.69 eV above the valence-band top and 0.52 eV below the conduction-band bottom. (+1/0) isn't settled: at a charge of 0, a further electron may well be held like the one before it, but this method can't show by how much. It isn't known whether the defect can turn negative.", "Counting from the valence-band top, the study from r²SCAN's energies, in HSE06's gap of 3.4 eV, has (+2/+1) at 3.07 eV; (+1/0) not settled. That puts (+2/+1) 0.31 eV below HSE06's conduction-band bottom. That study's energy at a charge of +1 isn't plain r²SCAN's, whose self-interaction tends to spread a carrier. The trapped electron's energy is taken from its orbital, as calculated in the same structure without that carrier.", "At a charge of +2, its 3 nearest Ti (at first 1.96 to 2.02 Å away) move about 0.25 Å outwards. At a charge of +1, with one unpaired electron and 56% of the atoms' spin on one Ti, its 3 nearest Ti (at first 1.96 to 2.02 Å away) move about 0.3 Å outwards.", "At a charge of +1, DD-RSH-CAM leaves a force of 1.1 eV/Å, net of any in the perfect cell, on an atom, so that state might gain up to some tenths of an eV by relaxing. With self-interaction taken out, the study in r²SCAN traps an electron 0.31 eV from the conduction-band bottom, at a charge of +1. Methods can differ by half an eV or more on such a carrier, even on one structure."]}, "run_times": {"this_property": ["Our DFT code, r²SCAN DFPT permittivity and Born charges with their ground state (12 atoms, 108 k-points, 108-point k-mesh for the density and further k-points of its own for the field's response): 10 s on 16 vCPUs (AMD EPYC).", "Our DFT code, RPA@r²SCAN dielectric matrix at one q-point with its ground state (12 atoms, 4 k-points, 1,167 empty bands, 150 eV screening cutoff): 13 s on 16 vCPUs (AMD EPYC).", "Our DFT code, DD-RSH-CAM single point (12 atoms, 4×4×4 k-mesh): 21 s on 16 vCPUs (AMD EPYC).", "Our DFT code, r²SCAN single point (12 atoms, 4×4×4 k-mesh): 6 s on 4 vCPUs (AMD EPYC).", "Our DFT code, HSE06 single point (12 atoms, 4×4×4 k-mesh): 13 s on 16 vCPUs (AMD EPYC).", "Our DFT code, r²SCAN single point with band energies (12 atoms, 192 k-points, bands at 4 k-points): 7 s on 4 vCPUs (AMD EPYC).", "Our DFT code, r²SCAN DFPT Γ-point phonons, permittivity and Born charges with their ground state (12 atoms, 108 k-points, 108-point k-mesh for the density and further k-points of its own for the field's response): 26 s on 16 vCPUs (AMD EPYC).", "pydefect, finite-size charge corrections, 14 runs: 2 to 4 s each on 4 vCPUs, summing to 36 s.", "Our DFT code, DD-RSH-CAM single point of a supercell, 3 runs (1 k-point): from 3.3 min (95 atoms) to 31 min (95 atoms, spin-polarised) on 4 vCPUs (Intel Xeon), summing to 40 min.", "Its runs, timed or not, include those on the perfect crystal, and the semilocal search for the defect's structures."]}}